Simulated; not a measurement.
{"formula": "RbYbCoO3", "space_group": "Cmcm", "property": "refractive index and optical absorption", "method": {"name": "r²SCAN+U by independent particles, moved to HSE06's gap, without excitons, local fields, phonons or spin–orbit coupling", "program": "dft", "known_error": "We have no test on compounds of ytterbium, and in our tests on 54 other crystals with direct gaps over 1.2 eV, it missed the refractive index measured below the gap by 3% on average."}, "notes": ["Spin–orbit coupling, which is left out, splits a partly filled f shell, and may change the gap and this spectrum markedly.", "HSE06 can hold up moments and open a false gap in a compound that is really a metal, as many with one d electron or a mixed valence are.", "The onsets share the error of HSE06's gap. In our tests on 44 magnetic insulators of 3d metals, HSE06 missed the measured gap, mostly an edge of absorption, by 0.7 eV on average, and was usually too wide.", "The remaining notes are on the crystal's structure and ground state.", "r²SCAN binds trivalent Yb too weakly, by about 0.6 eV for each Yb atom beyond its usual error, and divalent YbCl₂ by 0.4, in our tests against measurement. It also puts Yb's filled 4f levels too high, which narrows the gap of a compound of divalent Yb or closes it.", "Beside the open 4f shell of trivalent Ce, Eu or Yb, the gap in r²SCAN+U usually opens at the 4f levels, and was 4 to 8 times too narrow in our tests on five oxides.", "r²SCAN+U can choose the wrong magnetic order, or give one to a crystal that really has none."], "caution": "Some of these results are doubtful; see the notes after them.", "values": {"refractive_index_at_long_wavelengths": 1.77, "electronic_permittivity": 3.15, "refractive_index_at_589_nm": 1.81, "refractive_index_at_589_nm_by_polarisation": {"along a": 1.86, "along b": 1.72, "along c": 1.83}, "birefringence_at_long_wavelengths": 0.124, "birefringence_at_589_nm": 0.142, "abbe_number": 31, "onset_of_direct_absorption_at_1_per_μm_eV": 3.64, "onset_above_band_gap_eV": 0.07, "onset_of_direct_absorption_at_10_per_μm_eV": 3.9, "direct_absorption_at_589_nm_per_μm": 0, "efficiency_of_an_ideal_solar_cell_0.5_μm_thick_by_direct_absorption_percent": 0.7}, "structure": {"cell": {"a": 3.486, "b": 12.61, "c": 9.074}, "sites": [["Rb", "4c", 0, 0.2761, 0.25], ["Yb", "4a", 0, 0, 0], ["Co", "4c", 0, 0.5483, 0.25], ["O", "4c", 0, 0.9664, 0.25], ["O", "8f", 0, 0.3943, 0.554]], "relaxed_in": "r²SCAN+U (U = 2.3 eV on Co)", "starting_structure": "a guess, made by putting other elements into a known structure and scaling its cell"}, "ground_state": {"method": "r²SCAN+U", "program": "dft", "energy_above_hull_meV_per_atom": 59, "magnetic_order": "antiferromagnetic"}, "notes_on_the_results": {"notes": ["The shift to HSE06's gap, of 3.06 eV, is probably set by d or f levels. It would then be false for the other transitions, and this spectrum far from the real one.", "Every transition is moved up by 3.06 eV, which makes the least direct gap 3.59 eV, as in HSE06. That is also its band gap, to within 0.02 eV.", "The transition across r²SCAN+U's least direct gap is forbidden or nearly so: its Kane energy 2|p|²/m is under 0.01 eV. No transition at that point up to 3.0 eV higher has a mean Kane energy of 1 eV.", "Some polarisation reaches 1 per μm at 3.62 eV, and at 3.79 eV all of them do, a spread of 0.17 eV. By axis, it is first reached at 3.67 eV along a, 3.78 eV along b and 3.62 eV along c.", "Up to 11 eV, the mean ε₂, smoothed by 0.1 eV, has peaks of 1.2 at 4.0 eV, 0.57 at 5.3 eV and 2.5 at 8.8 eV.", "The shift exceeds the gap that it corrects, so the strength of the absorption near the edge is uncertain. Where that absorption is strong, the index is uncertain too, even at long wavelengths. In a magnet one shift for all transitions is crude, and those within an ion's own shell, which colour many such crystals, are missing. Its magnetic order, with its orbitals, has less symmetry than the given structure, and so adds to any difference between polarisations. Domains, or warmth, would average that part out. r²SCAN+U misplaces the f levels of Yb, so the transitions from or to them are unreliable.", "The order of its spins splits polarisations that the given structure makes alike, so the spread of the onsets is unsure, and the birefringence may owe something to that order."]}, "run_times": {"this_property": ["HSE06 single point with band energies (24 atoms, 20 k-points, bands at 6 k-points, spin-polarised): 58 min on 16 vCPUs (Intel Xeon).", "r²SCAN+U single point with independent-particle optics, with its SCF unconverged, 2 runs (24 atoms, 96 k-points, spin-polarised): 4.5 min (1 k-point for the optics, 73 empty bands) and 6.3 min (121 empty bands) on 16 vCPUs (Intel Xeon).", "r²SCAN+U single point with independent-particle optics, 2 runs (24 atoms, 96 k-points, spin-polarised): 6.7 min (1 k-point for the optics, 73 empty bands) and 90 min (121 empty bands, k·p interpolation between the k-points) on 16 vCPUs (Intel Xeon).", "Together these used 44 vCPU-hours."]}}